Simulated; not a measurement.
{"material": "amorphous SiO₂/largely crystalline HfO₂ with an oxide layer of Zr, at 3.6×10¹⁴ cations/cm²", "family": "thinner and thicker dipole layers between amorphous silica and largely crystalline hafnia", "design": {"dopant": "Zr", "codopant": null, "share": 50, "cations": 4}, "added_cations_1e14_per_cm2": {"Zr": 3.63}, "method": "Learned potentials made this structure. NEP89 quenched the two films, and PET-MAD relaxed them, and then, with every mass set to 25 u, melted the middle of the stack at 5000 K, held it at 3200 K for 4.5 ps, cooled it to 1400 K in 9 ps and then to 100 K, and relaxed it. r²SCAN at 500 eV (PAW, Γ point, dipole correction) then relaxed it for up to 12 steps, towards 0.12 eV/Å. Atoms tagged 0 stayed where the potentials put them, and those tagged 2 moved as one body. The undoped stacks' and crystalline oxides' values were calculated beforehand in the DFT code, with the same PAW files. A threshold shift is the vacuum step of a blank, which is the same stack with a layer of HfO₂, less this stack's. The blank's layer has as many cations as this one. What HSE06 adds to the blank is taken from a blank with eight. No cell was tested for whether bonds still join the silica to the hafnia.", "check_against_measurements": "At this dose the method failed its check. With La, Al and Y, mean shifts from the blank were 0.165 V off, where predicting no shift gives 0.166, though the three came out in the measured order. From the stack with no layer, which wasn't the check's zero, they were 0.05 V off. The measured values were interpolated or scaled from other doses, and the other elements and quantities are unchecked at this one. No measured shift was compared for Zr.", "limits": "There is no silicon channel, gate metal or fixed charge, and the layer was put at the interface by hand. The potentials have no explicit long-range electrostatics. PET-MAD's energies favour large dipoles more than r²SCAN's do, so it probably exaggerates differences between layers. The slab's free faces can set its gap. The melt's height is fixed by an assumed volume for each oxide, which the added thickness mostly repeats.", "note": "This is one small glass. Its step scatters from glass to glass by 0.6 to 1.2 V, depending on the layer, so only the mean of many is a prediction. A state's shares are as the DFT code divides it among the atoms, and another division would give other shares.", "zero_of_the_shifts": "The blank only adds HfO₂ to HfO₂, which should shift nothing, yet its vacuum step lies 0.21 ± 0.05 V from that of the stack with no layer, for an unknown cause. So the zero of these shifts is unsure by about that much, and those from the blank were mostly more negative than the measured ones. This layer's mean shift is negative from the blank and positive from the stack with no layer, so the calculation doesn't show which way it moves a threshold.", "threshold_shift_of_all_cells_V": {"mean": -0.005, "standard_error": 0.066, "cells": 126, "mean_from_the_stack_with_no_layer": 0.207}, "r2SCAN": {"vacuum_step_hafnia_less_silica_eV": -0.949, "slab_gap_eV": 3.856, "highest_filled_state_shares": {"Si": 0.0, "O": 0.96, "Hf": 0.04, "Zr": 0.0}, "lowest_empty_state_shares": {"Si": 0.02, "O": 0.3, "Hf": 0.01, "Zr": 0.67}, "threshold_shift_V": -0.596, "largest_force_left_eV_per_angstrom": 0.108, "dopants": {"Zr": {"effective_coordination_number": 4.75, "oxygen_bond_angstrom": 2.043, "share_of_its_oxygens_on_Si": 0.62, "share_of_its_oxygens_on_Hf": 0.44}}, "Si_O_Si_bridges": 42, "oxygens_on_one_Si": 12, "O_O_bonds": 0}, "structure_from_the_learned_potentials": {"cell_angstrom": [10.5, 10.5, 28.0], "elements": "Si O Si Si Si O O O O Si O O Si O O O O O Si O O Si O O Si Si O Si O Si O O O O Si O O Si O Si O O O Si Si O Si Si Si O Si O O O Si O O O O O O O O Si O O O O O Si O O O Hf Hf Hf Hf Hf Hf O Hf O Hf O O O O O Hf Hf O O O O Hf O O O Hf O O O O O Hf O O O O Hf Hf Hf Hf O O O O O O O O Hf O Hf O O O Hf O O O O Hf O O O O Hf O Hf O O Hf O Zr O Zr O Zr Zr O O O O O O", "tags": "111101100011101111100011001001100010010001111001001111000110010000110111121221211111212122211222211112121211212212112211112112211122112222221222111111111111", "positions_angstrom": [[0.388, 7.934, 11.468], [7.984, 10.093, 11.597], [6.558, 9.434, 11.194], [2.622, 7.857, 9.456], [8.864, 7.868, 6.454], [9.929, 1.675, 11.786], [1.035, 3.575, 12.148], [5.533, 2.681, 6.791], [7.373, 4.471, 6.152], [2.384, 2.802, 9.007], [8.992, 7.354, 15.11], [9.32, 3.917, 10.449], [4.745, 7.957, 13.226], [10.433, 10.126, 8.682], [3.29, 9.36, 9.572], [8.552, 1.294, 9.789], [9.648, 7.925, 10.372], [3.317, 1.628, 9.843], [8.259, 7.511, 9.554], [9.747, 3.645, 5.503], [7.304, 3.575, 8.596], [9.928, 2.061, 5.883], [6.398, 4.26, 12.349], [0.856, 9.301, 12.24], [4.35, 5.27, 8.911], [6.373, 3.944, 7.302], [1.788, 7.413, 10.786], [0.784, 9.171, 7.67], [3.167, 4.187, 8.792], [1.057, 4.739, 15.379], [2.018, 3.46, 14.808], [6.188, 0.344, 5.773], [8.029, 0.079, 7.618], [1.421, 7.861, 8.356], [0.01, 3.0, 11.035], [2.064, 2.247, 7.544], [4.922, 0.519, 8.125], [5.033, 4.956, 11.994], [10.311, 8.581, 6.533], [8.949, 4.845, 6.284], [3.718, 6.763, 8.991], [10.327, 5.108, 14.442], [10.463, 6.97, 12.69], [8.527, 4.523, 9.171], [4.206, 0.236, 9.546], [1.906, 10.106, 6.987], [2.13, 1.106, 6.41], [8.409, 1.153, 11.433], [5.07, 1.144, 6.625], [5.334, 5.141, 7.643], [1.996, 9.552, 13.416], [4.705, 6.462, 12.574], [5.969, 4.978, 14.776], [7.974, 5.932, 9.733], [7.746, 10.481, 6.012], [3.649, 1.097, 5.827], [9.071, 6.394, 5.779], [4.945, 4.973, 10.382], [3.882, 4.038, 12.825], [9.815, 1.931, 7.512], [0.899, 1.515, 5.412], [5.419, 10.466, 10.615], [9.45, 4.824, 7.841], [9.256, 0.728, 8.451], [8.181, 7.773, 7.939], [7.981, 8.925, 5.573], [2.185, 5.894, 15.474], [7.382, 1.9, 12.405], [8.751, 1.072, 5.295], [9.538, 6.394, 13.86], [6.955, 8.285, 10.129], [0.988, 2.788, 9.77], [0.109, 6.605, 17.134], [7.042, 9.195, 22.276], [5.292, 7.679, 17.39], [8.792, 6.611, 21.177], [5.289, 1.36, 21.174], [3.573, 5.006, 18.615], [5.29, 6.609, 21.178], [3.534, 8.577, 17.023], [7.06, 4.944, 18.548], [6.861, 3.577, 17.085], [8.588, 2.388, 17.045], [8.079, 5.96, 13.335], [1.788, 10.49, 22.645], [3.497, 3.588, 17.001], [0.045, 5.203, 20.697], [0.551, 4.021, 16.741], [0.041, 9.198, 22.276], [1.79, 6.61, 21.181], [0.037, 10.452, 20.692], [1.743, 1.076, 19.065], [5.242, 3.811, 18.869], [3.538, 10.447, 20.69], [0.041, 3.946, 22.278], [7.042, 2.473, 20.886], [1.788, 2.796, 22.702], [1.64, 9.148, 18.462], [8.838, 7.725, 17.369], [3.382, 8.76, 13.012], [8.787, 6.375, 19.003], [8.792, 8.047, 22.704], [5.973, 8.757, 12.538], [5.29, 10.488, 22.647], [7.019, 10.236, 18.566], [0.042, 7.728, 20.886], [7.151, 6.304, 16.918], [8.942, 3.916, 18.405], [8.788, 10.489, 22.651], [3.452, 10.118, 18.557], [8.792, 1.36, 21.176], [3.541, 9.196, 22.275], [10.418, 10.358, 18.524], [1.79, 8.05, 22.705], [5.296, 1.092, 19.017], [8.758, 9.104, 18.866], [7.042, 10.446, 20.691], [3.54, 7.722, 20.889], [5.251, 9.102, 18.83], [0.014, 1.418, 17.112], [1.586, 8.959, 14.859], [5.26, 2.315, 17.36], [0.04, 2.48, 20.883], [1.807, 2.347, 17.482], [1.933, 6.307, 18.993], [7.041, 7.722, 20.887], [8.787, 5.238, 22.648], [1.532, 8.069, 16.649], [8.698, 1.136, 18.967], [1.806, 3.774, 18.891], [5.29, 2.796, 22.701], [3.537, 5.195, 20.695], [0.174, 5.146, 18.566], [5.355, 6.407, 19.038], [7.038, 5.196, 20.693], [3.54, 2.473, 20.887], [5.288, 5.237, 22.65], [3.539, 3.944, 22.278], [8.792, 2.797, 22.704], [1.788, 1.362, 21.173], [5.075, 2.664, 15.114], [5.291, 8.047, 22.701], [7.041, 3.944, 22.276], [1.79, 5.239, 22.657], [2.443, 2.62, 13.065], [5.273, 7.749, 14.775], [6.808, 3.086, 13.962], [7.014, 8.766, 16.991], [4.053, 4.61, 15.295], [6.99, 6.658, 14.868], [8.403, 2.799, 15.092], [2.302, 0.67, 13.351], [10.26, 9.13, 16.861], [3.442, 1.064, 17.137], [6.961, 1.07, 17.013], [4.347, 5.892, 16.848]]}, "structure_after_r2SCAN": {"cell_angstrom": [10.5, 10.5, 28.0], "elements": "Si O Si Si Si O O O O Si O O Si O O O O O Si O O Si O O Si Si O Si O Si O O O O Si O O Si O Si O O O Si Si O Si Si Si O Si O O O Si O O O O O O O O Si O O O O O Si O O O Hf Hf Hf Hf Hf Hf O Hf O Hf O O O O O Hf Hf O O O O Hf O O O Hf O O O O O Hf O O O O Hf Hf Hf Hf O O O O O O O O Hf O Hf O O O Hf O O O O Hf O O O O Hf O Hf O O Hf O Zr O Zr O Zr Zr O O O O O O", "tags": "111101100011101111100011001001100010010001111001001111000110010000110111121221211111212122211222211112121211212212112211112112211122112222221222111111111111", "positions_angstrom": [[0.427, 8.027, 11.372], [8.015, 10.138, 11.616], [6.602, 9.474, 11.186], [2.643, 7.874, 9.433], [8.864, 7.868, 6.454], [9.926, 1.734, 11.803], [1.08, 3.646, 12.09], [5.533, 2.681, 6.791], [7.373, 4.471, 6.152], [2.384, 2.802, 9.007], [9.01, 7.526, 14.942], [9.34, 3.938, 10.428], [4.724, 8.062, 13.141], [10.433, 10.126, 8.682], [3.302, 9.377, 9.55], [8.569, 1.302, 9.785], [9.669, 7.96, 10.308], [3.333, 1.638, 9.843], [8.268, 7.519, 9.547], [9.747, 3.645, 5.503], [7.304, 3.575, 8.596], [9.928, 2.061, 5.883], [6.482, 4.385, 12.265], [0.891, 9.44, 12.049], [4.35, 5.27, 8.911], [6.373, 3.944, 7.302], [1.822, 7.432, 10.758], [0.784, 9.171, 7.67], [3.167, 4.187, 8.792], [1.065, 4.879, 15.164], [2.017, 3.553, 14.69], [6.188, 0.344, 5.773], [8.029, 0.079, 7.618], [1.421, 7.861, 8.356], [0.027, 3.031, 11.028], [2.064, 2.247, 7.544], [4.922, 0.519, 8.125], [5.098, 5.055, 11.936], [10.311, 8.581, 6.533], [8.949, 4.845, 6.284], [3.718, 6.763, 8.991], [10.289, 5.225, 14.281], [10.562, 7.118, 12.634], [8.521, 4.534, 9.168], [4.218, 0.247, 9.549], [1.906, 10.106, 6.987], [2.13, 1.106, 6.41], [8.418, 1.203, 11.429], [5.07, 1.144, 6.625], [5.334, 5.141, 7.643], [2.019, 9.667, 13.238], [4.726, 6.565, 12.489], [6.021, 5.169, 14.631], [7.974, 5.944, 9.732], [7.746, 10.481, 6.012], [3.649, 1.097, 5.827], [9.071, 6.394, 5.779], [5.008, 5.002, 10.336], [3.925, 4.176, 12.736], [9.815, 1.931, 7.512], [0.899, 1.515, 5.412], [5.435, 10.476, 10.614], [9.45, 4.824, 7.841], [9.256, 0.728, 8.451], [8.181, 7.773, 7.939], [7.981, 8.925, 5.573], [2.212, 6.018, 15.191], [7.343, 1.958, 12.332], [8.751, 1.072, 5.295], [9.555, 6.551, 13.721], [6.987, 8.323, 10.125], [0.985, 2.757, 9.758], [0.14, 6.811, 16.899], [7.102, 9.465, 22.032], [5.326, 7.923, 17.138], [8.852, 6.88, 20.934], [5.349, 1.629, 20.931], [3.616, 5.248, 18.391], [5.349, 6.878, 20.935], [3.566, 8.828, 16.827], [7.101, 5.193, 18.314], [6.926, 3.812, 16.856], [8.657, 2.622, 16.867], [8.105, 6.208, 13.109], [1.848, 10.76, 22.402], [3.549, 3.822, 16.802], [0.104, 5.472, 20.454], [0.567, 4.232, 16.56], [0.101, 9.467, 22.033], [1.849, 6.879, 20.938], [0.097, 10.721, 20.449], [1.802, 1.326, 18.83], [5.302, 4.062, 18.643], [3.598, 10.716, 20.447], [0.1, 4.215, 22.035], [7.101, 2.742, 20.643], [1.848, 3.065, 22.459], [1.682, 9.396, 18.271], [8.872, 7.961, 17.141], [3.41, 8.889, 12.807], [8.83, 6.629, 18.765], [8.851, 8.316, 22.46], [6.048, 8.785, 12.543], [5.349, 10.757, 22.404], [7.064, 10.471, 18.327], [0.101, 7.998, 20.643], [7.176, 6.541, 16.684], [8.987, 4.166, 18.204], [8.848, 10.758, 22.408], [3.507, 10.362, 18.331], [8.851, 1.63, 20.933], [3.6, 9.465, 22.032], [10.474, 10.599, 18.289], [1.85, 8.319, 22.462], [5.351, 1.333, 18.788], [8.805, 9.359, 18.626], [7.102, 10.715, 20.448], [3.599, 7.991, 20.646], [5.309, 9.35, 18.587], [0.08, 1.64, 16.876], [1.633, 9.072, 14.673], [5.319, 2.558, 17.152], [0.1, 2.749, 20.64], [1.863, 2.588, 17.258], [1.994, 6.584, 18.703], [7.101, 7.992, 20.644], [8.847, 5.507, 22.405], [1.574, 8.261, 16.517], [8.754, 1.392, 18.724], [1.854, 4.024, 18.676], [5.35, 3.065, 22.457], [3.596, 5.464, 20.452], [0.213, 5.376, 18.342], [5.412, 6.66, 18.795], [7.098, 5.466, 20.449], [3.599, 2.742, 20.644], [5.348, 5.506, 22.407], [3.599, 4.214, 22.035], [8.852, 3.066, 22.461], [1.847, 1.631, 20.929], [5.085, 2.846, 14.946], [5.35, 8.316, 22.458], [7.1, 4.213, 22.033], [1.85, 5.508, 22.414], [2.523, 2.716, 12.979], [5.183, 7.873, 14.703], [6.845, 3.209, 13.874], [7.061, 9.007, 16.745], [4.077, 4.836, 15.106], [6.998, 6.871, 14.632], [8.495, 2.972, 14.897], [2.348, 0.773, 13.194], [10.327, 9.342, 16.643], [3.499, 1.3, 16.911], [7.017, 1.308, 16.783], [4.342, 6.138, 16.635]]}, "run_times": ["melt and quench of 2 cells with the learned potential PET-MAD, 64 runs (156 atoms): 1,876 to 5,556 s each on 4 vCPUs (AMD EPYC, Intel Xeon).", "r²SCAN relaxation, 128 runs (156 atoms): 100 to 693 s each on 16 vCPUs (AMD EPYC, Intel Xeon).", "HSE06 single point, 4 runs (156 atoms): 367 to 879 s each on 16 vCPUs (AMD EPYC, Intel Xeon)."]}